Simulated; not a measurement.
{"formula": "NiZn2", "space_group": "Pnma", "property": "orbital make-up of the electronic states", "method": {"name": "r²SCAN, with Löwdin's projections of the states", "program": "our DFT code", "known_error": "In our tests on 61 crystals, our DFT code and VASP agreed within 0.05 eV on a centre and 1 point on a share nine times in ten, but another choice of orbitals often changes a share by 10 to 60% of itself, and typically moves a centre by 0.1 eV, or by 0.3 for an early metal's d and 0.7 for a metal's p."}, "notes": ["Our DFT code projects the states on free atoms' orbitals, made orthogonal by Löwdin's method, and our own script averages over energy, so counts and shares are approximate.", "A shell's centre is the mean energy of the middle 80% of its filled states, over all its element's atoms, and its marks are the means around their 10% and 90% points. Its count includes its share of the bonds, so a formally empty shell has one too.", "In our tests against measurement (in arXiv:1505.05245 and arXiv:2007.11150), r²SCAN put the d states of Zn and Cd 1.6 to 3.2 eV too high.", "Energies are from the Fermi level, and states are counted down to −12 eV, or −17 for Zn 3d. A shell may have gaps between its marks, so its centre is a mean and needn't be a level. Weight in a distant band can pull a mark far out, and the centre too.", "Densities of states are of both spins, and are converged to about 5%, except beside narrow peaks and in dips. Those at the Fermi level are averaged over about 0.1 eV, so beside a steep edge they take in its tail."], "caution": "Some of these results are doubtful; see the notes after them.", "structure": {"cell": {"a": 4.678, "b": 4.123, "c": 7.63}, "sites": [["Ni", "4c", 0.1602, 0.25, 0.1549], ["Zn", "4c", 0.1381, 0.25, 0.8217], ["Zn", "4c", 0.1611, 0.25, 0.4805]], "relaxed_in": "r²SCAN", "starting_structure": "a calculated one from the Alexandria database"}, "values": {"filled_shells": {"Ni 3d": {"electrons_per_atom": 9.1, "centre_eV": -1.77, "lower_mark_eV": -3.2, "upper_mark_eV": -0.9}, "Zn 3d": {"electrons_per_atom": 10.0, "centre_eV": -7.69, "lower_mark_eV": -8.3, "upper_mark_eV": -7.0}}, "states_at_the_fermi_level_per_eV_per_atom": 0.29, "mean_states_per_eV_per_atom_in_ranges_from_the_fermi_level": {"−1.5 to 0 eV": 0.94, "−0.3 to 0 eV": 0.32, "0 to 0.3 eV": 0.29, "0 to 1.5 eV": 0.3}, "shares_at_the_fermi_level_percent": {"Ni 3d": 47, "Zn 3d": 1, "the rest": 51}, "states_at_the_fermi_level_per_eV_per_atom_of_its_element": {"Ni 3d": 0.41, "Zn 3d": 0.006}}, "ground_state": {"method": "r²SCAN", "program": "our DFT code", "energy_above_hull_meV_per_atom": 27, "magnetic_order": "none"}, "notes_on_the_results": {"notes": ["Within 1.5 eV of the Fermi level the density of states, per eV and atom and averaged over about 0.1 eV, is highest (2.17) at the lower end of that range. Within 1.5 eV of the Fermi level it is lowest (0.22) at the upper end of that range.", "The rest of the states lies in shells that aren't named, such as most elements' outer s, or in no orbital, as between the atoms. At the Fermi level it is so large that the named shells are a poor description. Most metals' empty p shells aren't projected on, so their neighbours' counts and shares take in part of that weight."]}, "run_times": {"this_property": ["Our DFT code, r²SCAN single point with density of states (12 atoms, 360 k-points, 2,016-point k-mesh for the density of states): 47 s on 16 vCPUs (Intel Xeon)."]}}